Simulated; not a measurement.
{"material": "amorphous B₀.₈Mg₀.₂O₁.₂N₀.₁₃ on GaN", "family": "amorphous insulators on GaN and silicon carbide", "design": {"channel": "GaN", "host": "B", "guest": "Mg", "share": 0.2, "nitrogen": 0.1}, "what": "one periodic stack of amorphous B₀.₈Mg₀.₂O₁.₂N₀.₁₃ and GaN(0001), with two interfaces", "formula": "Ga120Mg12B49H18N129O81", "method": "Quenched from the melt with the learned potential PET-MAD, and partly relaxed in r²SCAN with the channel's inner planes held. The barriers use this stack's line-up, HSE06 edges for the channel, and dielectric-dependent PBE0 edges for the vibrating glass. The channel is two mirrored halves, whose backs are capped with hydrogen and face each other across a gap.", "check_against_measurements": {"summary": "Barriers for holes were compared with 18 photoemission values from three groups, mostly of simple oxides on GaN. A change of insulator within one group's values was 0.63 eV off, against 1.03 eV for predicting no change, but among the metal oxides alone it was hardly better than predicting no change. Barriers for electrons failed the same check (1.6 eV off, no better than no change), and oxynitrides, the interface's own dipole and the other properties are unchecked.", "properties": {"barrier for holes": {"bar": "missed, with an error in a change of 0.63 eV, where 0.5 was allowed and predicting no change gives 1.03", "least_change_taken_as_resolved": "0.65 eV"}}, "failed": {"barrier for electrons": "an error in a change of 1.63 eV, against a bar of 0.50 and 1.60 for predicting no change"}}, "known_limit": "Against 12 measured cases on GaN and SiC, ten of this method's conduction edges were within about 0.8 eV, as often high as low. MgO's was about 3 eV too low, and that of an oxide of Al and Ti 1.5 eV too high. So a change in the barrier for electrons between insulators was no better than predicting none.", "caveats": ["By our own rule, a cell is partly crystallised if its cations' strongest Bragg peak is over half a perfect crystal's. Glassy ones have 0.15 to 0.4 of it, and some lie between.", "The hybrid's gaps of these glasses can miss those of real films by about 2 eV either way. Silica's is 9.9 eV against a measured 8.9 (Afanas'ev and Stesmans, 2000), and MgO's barriers on GaN are 2.3 eV for holes and 0.1 for electrons, against a measured 1.2 and 2.8 (Supardan and colleagues, 2019)."], "quench_ps": 14.1, "partly_crystallised": false, "strongest_bragg_peak_of_the_cations": 0.129, "barriers_ev": {"electrons": 3.165, "holes": 1.916}, "r2scan_gap_at_one_k_point_ev": 2.137, "largest_force_left_ev_angstrom": 0.121, "structure_from_learned_potential": {"lattice_angstrom": [[9.567, 5.524, 0.0], [-9.567, 5.524, 0.0], [0.0, 0.0, 47.414]], "sites_fractional": [["Ga", 0.9963, 0.5041, 0.5916], ["Ga", 0.1715, 0.8315, 0.5922], ["Ga", 0.9918, 0.9925, 0.5908], ["Ga", 0.1649, 0.3413, 0.5891], ["Ga", 0.3298, 0.6664, 0.5849], ["Ga", 0.3221, 0.163, 0.5924], ["Ga", 0.4998, 0.5109, 0.5918], ["Ga", 0.6632, 0.8431, 0.5919], ["Ga", 0.4944, 0.0052, 0.5943], ["Ga", 0.6562, 0.3257, 0.5931], ["Ga", 0.8221, 0.6585, 0.5927], ["Ga", 0.8327, 0.1656, 0.5912], ["N", 0.1625, 0.663, 0.576], ["N", 0.3283, 0.0027, 0.5776], ["N", 0.1571, 0.1675, 0.5786], ["N", 0.3338, 0.5024, 0.5759], ["N", 0.4929, 0.8373, 0.5781], ["N", 0.4906, 0.3353, 0.5797], ["N", 0.6692, 0.6773, 0.5781], ["N", 0.8321, 0.0014, 0.5768], ["N", 0.6636, 0.1642, 0.5789], ["N", 0.8237, 0.4945, 0.5791], ["N", 0.9981, 0.8242, 0.5797], ["N", 0.994, 0.3361, 0.5783], ["Ga", 0.165, 0.6663, 0.5356], ["Ga", 0.333, 0.0003, 0.5372], ["Ga", 0.1657, 0.1663, 0.537], ["Ga", 0.3342, 0.4996, 0.5353], ["Ga", 0.5007, 0.8357, 0.5367], ["Ga", 0.4985, 0.3333, 0.5378], ["Ga", 0.6678, 0.6687, 0.5371], ["Ga", 0.8333, 0.0002, 0.5365], ["Ga", 0.6659, 0.1661, 0.5376], ["Ga", 0.8316, 0.4991, 0.5375], ["Ga", 0.9999, 0.8313, 0.5377], ["Ga", 0.9984, 0.3336, 0.5369], ["N", 0.0, 0.5, 0.5235], ["N", 0.1667, 0.8333, 0.5235], ["N", 0.0, 0.0, 0.5235], ["N", 0.1667, 0.3333, 0.5235], ["N", 0.3333, 0.6667, 0.5235], ["N", 0.3333, 0.1667, 0.5235], ["N", 0.5, 0.5, 0.5235], ["N", 0.6667, 0.8333, 0.5235], ["N", 0.5, 0.0, 0.5235], ["N", 0.6667, 0.3333, 0.5235], ["N", 0.8333, 0.6667, 0.5235], ["N", 0.8333, 0.1667, 0.5235], ["Ga", 0.0, 0.5, 0.4822], ["Ga", 0.1667, 0.8333, 0.4822], ["Ga", 0.0, 0.0, 0.4822], ["Ga", 0.1667, 0.3333, 0.4822], ["Ga", 0.3333, 0.6667, 0.4822], ["Ga", 0.3333, 0.1667, 0.4822], ["Ga", 0.5, 0.5, 0.4822], ["Ga", 0.6667, 0.8333, 0.4822], ["Ga", 0.5, 0.0, 0.4822], ["Ga", 0.6667, 0.3333, 0.4822], ["Ga", 0.8333, 0.6667, 0.4822], ["Ga", 0.8333, 0.1667, 0.4822], ["N", 0.1667, 0.6667, 0.4687], ["N", 0.3333, 1.0, 0.4687], ["N", 0.1667, 0.1667, 0.4687], ["N", 0.3333, 0.5, 0.4687], ["N", 0.5, 0.8333, 0.4687], ["N", 0.5, 0.3333, 0.4687], ["N", 0.6667, 0.6667, 0.4687], ["N", 0.8333, 1.0, 0.4687], ["N", 0.6667, 0.1667, 0.4687], ["N", 0.8333, 0.5, 0.4687], ["N", 0.0, 0.8333, 0.4687], ["N", 1.0, 0.3333, 0.4687], ["Ga", 0.1667, 0.6667, 0.4274], ["Ga", 0.3333, 1.0, 0.4274], ["Ga", 0.1667, 0.1667, 0.4274], ["Ga", 0.3333, 0.5, 0.4274], ["Ga", 0.5, 0.8333, 0.4274], ["Ga", 0.5, 0.3333, 0.4274], ["Ga", 0.6667, 0.6667, 0.4274], ["Ga", 0.8333, 1.0, 0.4274], ["Ga", 0.6667, 0.1667, 0.4274], ["Ga", 0.8333, 0.5, 0.4274], ["Ga", 0.0, 0.8333, 0.4274], ["Ga", 1.0, 0.3333, 0.4274], ["N", 0.0, 0.5, 0.4139], ["N", 0.1667, 0.8333, 0.4139], ["N", 0.0, 0.0, 0.4139], ["N", 0.1667, 0.3333, 0.4139], ["N", 0.3333, 0.6667, 0.4139], ["N", 0.3333, 0.1667, 0.4139], ["N", 0.5, 0.5, 0.4139], ["N", 0.6667, 0.8333, 0.4139], ["N", 0.5, 0.0, 0.4139], ["N", 0.6667, 0.3333, 0.4139], ["N", 0.8333, 0.6667, 0.4139], ["N", 0.8333, 0.1667, 0.4139], ["Ga", 0.0, 0.5, 0.3727], ["Ga", 0.1667, 0.8333, 0.3727], ["Ga", 0.0, 0.0, 0.3727], ["Ga", 0.1667, 0.3333, 0.3727], ["Ga", 0.3333, 0.6667, 0.3727], ["Ga", 0.3333, 0.1667, 0.3727], ["Ga", 0.5, 0.5, 0.3727], ["Ga", 0.6667, 0.8333, 0.3727], ["Ga", 0.5, 0.0, 0.3727], ["Ga", 0.6667, 0.3333, 0.3727], ["Ga", 0.8333, 0.6667, 0.3727], ["Ga", 0.8333, 0.1667, 0.3727], ["N", 0.1667, 0.6667, 0.3592], ["N", 0.3333, 1.0, 0.3592], ["N", 0.1667, 0.1667, 0.3592], ["N", 0.3333, 0.5, 0.3592], ["N", 0.5, 0.8333, 0.3592], ["N", 0.5, 0.3333, 0.3592], ["N", 0.6667, 0.6667, 0.3592], ["N", 0.8333, 1.0, 0.3592], ["N", 0.6667, 0.1667, 0.3592], ["N", 0.8333, 0.5, 0.3592], ["N", 0.0, 0.8333, 0.3592], ["N", 1.0, 0.3333, 0.3592], ["H", 0.3333, 1.0, 0.3376], ["H", 0.1667, 0.1667, 0.3376], ["H", 0.3333, 0.5, 0.3376], ["H", 0.5, 0.8333, 0.3376], ["H", 0.6667, 0.6667, 0.3376], ["H", 0.6667, 0.1667, 0.3376], ["H", 0.8333, 0.5, 0.3376], ["H", 0.0, 0.8333, 0.3376], ["H", 1.0, 0.3333, 0.3376], ["Ga", 0.0018, 0.4992, 0.001], ["Ga", 0.1667, 0.8336, 0.0017], ["Ga", 0.0009, 0.0013, 0.999], ["Ga", 0.1651, 0.3297, 0.0012], ["Ga", 0.3321, 0.6697, 0.002], ["Ga", 0.3311, 0.16, 0.0031], ["Ga", 0.4988, 0.4981, 0.0019], ["Ga", 0.6636, 0.8208, 0.9983], ["Ga", 0.5011, 0.9943, 0.9999], ["Ga", 0.6598, 0.3307, 0.9974], ["Ga", 0.8394, 0.6753, 0.0027], ["Ga", 0.8297, 0.1598, 0.9967], ["N", 0.163, 0.6651, 0.016], ["N", 0.3369, 0.9936, 0.0147], ["N", 0.1664, 0.166, 0.015], ["N", 0.3296, 0.4996, 0.0136], ["N", 0.5049, 0.8303, 0.0141], ["N", 0.4977, 0.3305, 0.0138], ["N", 0.6666, 0.6618, 0.0152], ["N", 0.8283, 0.9939, 0.0115], ["N", 0.6667, 0.1667, 0.0114], ["N", 0.8315, 0.499, 0.0112], ["N", 0.0073, 0.8414, 0.0152], ["N", 0.9938, 0.3269, 0.0123], ["Ga", 0.1664, 0.6668, 0.0559], ["Ga", 0.3339, 0.9983, 0.0554], ["Ga", 0.1661, 0.1661, 0.0553], ["Ga", 0.3326, 0.5, 0.0549], ["Ga", 0.5014, 0.8332, 0.0548], ["Ga", 0.5004, 0.3332, 0.0549], ["Ga", 0.6665, 0.667, 0.0555], ["Ga", 0.8325, 0.999, 0.0535], ["Ga", 0.6671, 0.1669, 0.0536], ["Ga", 0.8328, 0.4994, 0.0541], ["Ga", 0.0019, 0.8355, 0.0556], ["Ga", 0.9985, 0.3317, 0.0543], ["N", 0.0, 0.5, 0.0683], ["N", 0.1667, 0.8333, 0.0683], ["N", 0.0, 0.0, 0.0683], ["N", 0.1667, 0.3333, 0.0683], ["N", 0.3333, 0.6667, 0.0683], ["N", 0.3333, 0.1667, 0.0683], ["N", 0.5, 0.5, 0.0683], ["N", 0.6667, 0.8333, 0.0683], ["N", 0.5, 0.0, 0.0683], ["N", 0.6667, 0.3333, 0.0683], ["N", 0.8333, 0.6667, 0.0683], ["N", 0.8333, 0.1667, 0.0683], ["Ga", 0.0, 0.5, 0.1096], ["Ga", 0.1667, 0.8333, 0.1096], ["Ga", 0.0, 0.0, 0.1096], ["Ga", 0.1667, 0.3333, 0.1096], ["Ga", 0.3333, 0.6667, 0.1096], ["Ga", 0.3333, 0.1667, 0.1096], ["Ga", 0.5, 0.5, 0.1096], ["Ga", 0.6667, 0.8333, 0.1096], ["Ga", 0.5, 0.0, 0.1096], ["Ga", 0.6667, 0.3333, 0.1096], ["Ga", 0.8333, 0.6667, 0.1096], ["Ga", 0.8333, 0.1667, 0.1096], ["N", 0.1667, 0.6667, 0.1231], ["N", 0.3333, 1.0, 0.1231], ["N", 0.1667, 0.1667, 0.1231], ["N", 0.3333, 0.5, 0.1231], ["N", 0.5, 0.8333, 0.1231], ["N", 0.5, 0.3333, 0.1231], ["N", 0.6667, 0.6667, 0.1231], ["N", 0.8333, 1.0, 0.1231], ["N", 0.6667, 0.1667, 0.1231], ["N", 0.8333, 0.5, 0.1231], ["N", 0.0, 0.8333, 0.1231], ["N", 1.0, 0.3333, 0.1231], ["Ga", 0.1667, 0.6667, 0.1643], ["Ga", 0.3333, 1.0, 0.1643], ["Ga", 0.1667, 0.1667, 0.1643], ["Ga", 0.3333, 0.5, 0.1643], ["Ga", 0.5, 0.8333, 0.1643], ["Ga", 0.5, 0.3333, 0.1643], ["Ga", 0.6667, 0.6667, 0.1643], ["Ga", 0.8333, 1.0, 0.1643], ["Ga", 0.6667, 0.1667, 0.1643], ["Ga", 0.8333, 0.5, 0.1643], ["Ga", 0.0, 0.8333, 0.1643], ["Ga", 1.0, 0.3333, 0.1643], ["N", 0.0, 0.5, 0.1778], ["N", 0.1667, 0.8333, 0.1778], ["N", 0.0, 0.0, 0.1778], ["N", 0.1667, 0.3333, 0.1778], ["N", 0.3333, 0.6667, 0.1778], ["N", 0.3333, 0.1667, 0.1778], ["N", 0.5, 0.5, 0.1778], ["N", 0.6667, 0.8333, 0.1778], ["N", 0.5, 0.0, 0.1778], ["N", 0.6667, 0.3333, 0.1778], ["N", 0.8333, 0.6667, 0.1778], ["N", 0.8333, 0.1667, 0.1778], ["Ga", 0.0, 0.5, 0.2191], ["Ga", 0.1667, 0.8333, 0.2191], ["Ga", 0.0, 0.0, 0.2191], ["Ga", 0.1667, 0.3333, 0.2191], ["Ga", 0.3333, 0.6667, 0.2191], ["Ga", 0.3333, 0.1667, 0.2191], ["Ga", 0.5, 0.5, 0.2191], ["Ga", 0.6667, 0.8333, 0.2191], ["Ga", 0.5, 0.0, 0.2191], ["Ga", 0.6667, 0.3333, 0.2191], ["Ga", 0.8333, 0.6667, 0.2191], ["Ga", 0.8333, 0.1667, 0.2191], ["N", 0.1667, 0.6667, 0.2326], ["N", 0.3333, 1.0, 0.2326], ["N", 0.1667, 0.1667, 0.2326], ["N", 0.3333, 0.5, 0.2326], ["N", 0.5, 0.8333, 0.2326], ["N", 0.5, 0.3333, 0.2326], ["N", 0.6667, 0.6667, 0.2326], ["N", 0.8333, 1.0, 0.2326], ["N", 0.6667, 0.1667, 0.2326], ["N", 0.8333, 0.5, 0.2326], ["N", 0.0, 0.8333, 0.2326], ["N", 1.0, 0.3333, 0.2326], ["H", 0.3333, 1.0, 0.2541], ["H", 0.1667, 0.1667, 0.2541], ["H", 0.3333, 0.5, 0.2541], ["H", 0.5, 0.8333, 0.2541], ["H", 0.6667, 0.6667, 0.2541], ["H", 0.6667, 0.1667, 0.2541], ["H", 0.8333, 0.5, 0.2541], ["H", 0.0, 0.8333, 0.2541], ["H", 1.0, 0.3333, 0.2541], ["N", 0.174, 0.6291, 0.6679], ["Mg", 0.5944, 0.5941, 0.6994], ["O", 0.3011, 0.1, 0.9671], ["O", 0.6382, 0.6568, 0.8677], ["Mg", 0.9443, 0.1829, 0.6692], ["B", 0.5478, 0.3601, 0.8388], ["B", 0.3822, 0.6696, 0.9157], ["O", 0.7381, 0.9966, 0.7495], ["O", 0.9221, 0.5692, 0.7635], ["B", 0.7985, 0.8039, 0.8093], ["O", 0.2684, 0.3065, 0.654], ["O", 0.0039, 0.913, 0.906], ["O", 0.7502, 0.6287, 0.7265], ["B", 0.7679, 0.1865, 0.8842], ["O", 0.8438, 0.1485, 0.6308], ["O", 0.1078, 0.3342, 0.7495], ["B", 0.1736, 0.4348, 0.7695], ["O", 0.0559, 0.6654, 0.9058], ["B", 0.8929, 0.9157, 0.9032], ["O", 0.1195, 0.5252, 0.7739], ["Mg", 0.4234, 0.027, 0.7012], ["O", 0.8031, 0.1321, 0.9571], ["O", 0.4554, 0.8181, 0.9222], ["Mg", 0.0817, 0.8885, 0.7994], ["N", 0.3122, 0.7142, 0.9639], ["Mg", 0.667, 0.9488, 0.9334], ["O", 0.4559, 0.6048, 0.9238], ["B", 0.1555, 0.91, 0.7356], ["B", 0.7303, 0.0245, 0.6414], ["B", 0.8276, 0.5839, 0.7128], ["B", 0.1337, 0.6632, 0.6407], ["O", 0.065, 0.0869, 0.6609], ["B", 0.3627, 0.9054, 0.7572], ["O", 0.4298, 0.9969, 0.8788], ["O", 0.9573, 0.6791, 0.7022], ["B", 0.9752, 0.0562, 0.824], ["B", 0.1449, 0.6153, 0.8935], ["O", 0.2263, 0.2176, 0.7305], ["O", 0.1282, 0.7771, 0.9626], ["O", 0.4579, 0.3394, 0.7104], ["N", 0.4582, 0.0344, 0.6326], ["O", 0.6671, 0.357, 0.8306], ["O", 0.6338, 0.3268, 0.9593], ["O", 0.924, 0.9182, 0.6263], ["O", 0.0674, 0.5361, 0.9632], ["B", 0.4974, 0.308, 0.6847], ["O", 0.0138, 0.5631, 0.6285], ["O", 0.6274, 0.3808, 0.9099], ["O", 0.5074, 0.593, 0.6263], ["B", 0.9762, 0.6011, 0.8796], ["O", 0.9883, 0.0915, 0.7451], ["Mg", 0.8568, 0.7154, 0.7625], ["O", 0.7715, 0.6844, 0.9256], ["B", 0.5742, 0.3089, 0.9338], ["N", 0.4664, 0.1788, 0.6744], ["O", 0.7225, 0.0229, 0.6704], ["O", 0.1224, 0.919, 0.7078], ["B", 0.4205, 0.835, 0.9499], ["O", 0.4411, 0.2501, 0.8522], ["B", 0.1981, 0.1662, 0.6476], ["Mg", 0.7025, 0.8537, 0.8585], ["O", 0.9914, 0.4555, 0.699], ["Mg", 0.7005, 0.5629, 0.8938], ["B", 0.2785, 0.74, 0.6839], ["B", 0.84, 0.2095, 0.9324], ["N", 0.6477, 0.7687, 0.9576], ["O", 0.6715, 0.9741, 0.7981], ["B", 0.3434, 0.9078, 0.6436], ["O", 0.0249, 0.0579, 0.9617], ["B", 0.7258, 0.9358, 0.7771], ["B", 0.4921, 0.9573, 0.8629], ["O", 0.7814, 0.2518, 0.6853], ["O", 0.659, 0.7152, 0.82], ["B", 0.3475, 0.9446, 0.8053], ["B", 0.3512, 0.3773, 0.7797], ["B", 0.6234, 0.6347, 0.6427], ["N", 0.5712, 0.925, 0.8463], ["Mg", 0.4998, 0.1994, 0.8867], ["O", 0.4891, 0.0168, 0.8094], ["O", 0.6449, 0.914, 0.6259], ["O", 0.2389, 0.1053, 0.6287], ["B", 0.7359, 0.3018, 0.8432], ["B", 0.0162, 0.5426, 0.7679], ["B", 0.0934, 0.4892, 0.6797], ["B", 0.4315, 0.6975, 0.7121], ["O", 0.7279, 0.1377, 0.9114], ["O", 0.4377, 0.1895, 0.9266], ["B", 0.5284, 0.6262, 0.9487], ["B", 0.6169, 0.6141, 0.8405], ["O", 0.0731, 0.5665, 0.8682], ["B", 0.0155, 0.8136, 0.693], ["B", 0.8953, 0.2165, 0.8417], ["Mg", 0.9901, 0.7649, 0.9324], ["B", 0.1128, 0.2163, 0.7417], ["O", 0.8871, 0.7511, 0.8041], ["O", 0.7802, 0.8526, 0.7798], ["O", 0.5117, 0.9607, 0.9612], ["O", 0.279, 0.4516, 0.7858], ["O", 0.6678, 0.707, 0.6656], ["B", 0.3176, 0.1568, 0.9415], ["Mg", 0.137, 0.4405, 0.9356], ["B", 0.8472, 0.3808, 0.6977], ["O", 0.418, 0.4116, 0.7534], ["B", 0.6416, 0.431, 0.6441], ["O", 0.7079, 0.5641, 0.6306], ["B", 0.9873, 0.9432, 0.6511], ["O", 0.5855, 0.4338, 0.6704], ["Mg", 0.2855, 0.1549, 0.8255], ["O", 0.2587, 0.9645, 0.8206], ["O", 0.3211, 0.7296, 0.7104], ["B", 0.3672, 0.3255, 0.7311], ["O", 0.4886, 0.9209, 0.7529], ["O", 0.5444, 0.4777, 0.8329], ["O", 0.3506, 0.2827, 0.7958], ["O", 0.5613, 0.8071, 0.7206], ["O", 0.8605, 0.1221, 0.7093], ["N", 0.2241, 0.801, 0.6288], ["O", 0.3021, 0.9526, 0.7371], ["O", 0.1586, 0.3102, 0.9618], ["O", 0.7822, 0.9238, 0.8994], ["B", 0.129, 0.1791, 0.9516], ["B", 0.1996, 0.3793, 0.6494], ["B", 0.7609, 0.7386, 0.9501], ["O", 0.975, 0.1815, 0.8262], ["O", 0.3479, 0.8755, 0.6728], ["O", 0.4126, 0.5748, 0.7052], ["O", 0.61, 0.0467, 0.7122], ["O", 0.4948, 0.5102, 0.9636], ["N", 0.2464, 0.5953, 0.906], ["B", 0.865, 0.0704, 0.7346], ["O", 0.8544, 0.5776, 0.8726], ["O", 0.777, 0.4418, 0.7085], ["B", 0.5154, 0.1709, 0.6465], ["O", 0.0683, 0.8682, 0.7572], ["O", 0.9529, 0.3183, 0.9237], ["B", 0.1677, 0.6762, 0.9614], ["O", 0.2197, 0.185, 0.9304], ["O", 0.8694, 0.7673, 0.9682], ["B", 0.7311, 0.1082, 0.6942], ["O", 0.9761, 0.8383, 0.6676], ["O", 0.8549, 0.9311, 0.8299], ["O", 0.8653, 0.1716, 0.8694], ["O", 0.1805, 0.4204, 0.6245], ["B", 0.5828, 0.9343, 0.7313], ["O", 0.2927, 0.8546, 0.7822], ["O", 0.0893, 0.0573, 0.8152], ["O", 0.84, 0.2915, 0.8299], ["N", 0.6149, 0.3034, 0.6321], ["O", 0.1156, 0.3796, 0.6721], ["B", 0.5767, 0.9678, 0.8173], ["O", 0.6955, 0.2418, 0.8704]]}, "structure_after_r2scan": {"lattice_angstrom": [[9.567, 5.524, 0.0], [-9.567, 5.524, 0.0], [0.0, 0.0, 47.414]], "sites_fractional": [["Ga", 0.0014, 0.5043, 0.5918], ["Ga", 0.1774, 0.8304, 0.5925], ["Ga", 0.9954, 0.9918, 0.5912], ["Ga", 0.1656, 0.3359, 0.5899], ["Ga", 0.3315, 0.6731, 0.5872], ["Ga", 0.3267, 0.1618, 0.5919], ["Ga", 0.5014, 0.509, 0.5925], ["Ga", 0.6665, 0.8422, 0.5915], ["Ga", 0.5001, 0.0073, 0.5929], ["Ga", 0.6622, 0.3266, 0.5923], ["Ga", 0.8248, 0.6579, 0.593], ["Ga", 0.8364, 0.1643, 0.5918], ["N", 0.1634, 0.6627, 0.5754], ["N", 0.3317, 0.0015, 0.5771], ["N", 0.1608, 0.1652, 0.5785], ["N", 0.3335, 0.5043, 0.5781], ["N", 0.4973, 0.8383, 0.5778], ["N", 0.4944, 0.3353, 0.5796], ["N", 0.67, 0.6749, 0.5784], ["N", 0.8358, 0.0006, 0.5768], ["N", 0.6698, 0.1655, 0.5782], ["N", 0.8298, 0.496, 0.5791], ["N", 0.0017, 0.8236, 0.5803], ["N", 0.9976, 0.3353, 0.5786], ["Ga", 0.1655, 0.6663, 0.5355], ["Ga", 0.3331, 1.0, 0.5369], ["Ga", 0.1658, 0.1659, 0.5371], ["Ga", 0.3339, 0.5003, 0.5366], ["Ga", 0.5005, 0.8353, 0.5367], ["Ga", 0.4988, 0.3333, 0.5378], ["Ga", 0.6679, 0.6685, 0.5373], ["Ga", 0.8338, 0.0004, 0.5366], ["Ga", 0.667, 0.1662, 0.5373], ["Ga", 0.8329, 0.4996, 0.5376], ["Ga", 0.0004, 0.8311, 0.538], ["Ga", 0.9987, 0.3335, 0.5373], ["N", 0.0, 0.5, 0.5235], ["N", 0.1667, 0.8333, 0.5235], ["N", 0.0, 0.0, 0.5235], ["N", 0.1667, 0.3333, 0.5235], ["N", 0.3333, 0.6667, 0.5235], ["N", 0.3333, 0.1667, 0.5235], ["N", 0.5, 0.5, 0.5235], ["N", 0.6667, 0.8333, 0.5235], ["N", 0.5, 0.0, 0.5235], ["N", 0.6667, 0.3333, 0.5235], ["N", 0.8333, 0.6667, 0.5235], ["N", 0.8333, 0.1667, 0.5235], ["Ga", 0.0, 0.5, 0.4822], ["Ga", 0.1667, 0.8333, 0.4822], ["Ga", 0.0, 0.0, 0.4822], ["Ga", 0.1667, 0.3333, 0.4822], ["Ga", 0.3333, 0.6667, 0.4822], ["Ga", 0.3333, 0.1667, 0.4822], ["Ga", 0.5, 0.5, 0.4822], ["Ga", 0.6667, 0.8333, 0.4822], ["Ga", 0.5, 0.0, 0.4822], ["Ga", 0.6667, 0.3333, 0.4822], ["Ga", 0.8333, 0.6667, 0.4822], ["Ga", 0.8333, 0.1667, 0.4822], ["N", 0.1667, 0.6667, 0.4687], ["N", 0.3333, 1.0, 0.4687], ["N", 0.1667, 0.1667, 0.4687], ["N", 0.3333, 0.5, 0.4687], ["N", 0.5, 0.8333, 0.4687], ["N", 0.5, 0.3333, 0.4687], ["N", 0.6667, 0.6667, 0.4687], ["N", 0.8333, 1.0, 0.4687], ["N", 0.6667, 0.1667, 0.4687], ["N", 0.8333, 0.5, 0.4687], ["N", 0.0, 0.8333, 0.4687], ["N", 1.0, 0.3333, 0.4687], ["Ga", 0.1667, 0.6667, 0.4274], ["Ga", 0.3333, 1.0, 0.4274], ["Ga", 0.1667, 0.1667, 0.4274], ["Ga", 0.3333, 0.5, 0.4274], ["Ga", 0.5, 0.8333, 0.4274], ["Ga", 0.5, 0.3333, 0.4274], ["Ga", 0.6667, 0.6667, 0.4274], ["Ga", 0.8333, 1.0, 0.4274], ["Ga", 0.6667, 0.1667, 0.4274], ["Ga", 0.8333, 0.5, 0.4274], ["Ga", 0.0, 0.8333, 0.4274], ["Ga", 1.0, 0.3333, 0.4274], ["N", 0.0, 0.5, 0.4139], ["N", 0.1667, 0.8333, 0.4139], ["N", 0.0, 0.0, 0.4139], ["N", 0.1667, 0.3333, 0.4139], ["N", 0.3333, 0.6667, 0.4139], ["N", 0.3333, 0.1667, 0.4139], ["N", 0.5, 0.5, 0.4139], ["N", 0.6667, 0.8333, 0.4139], ["N", 0.5, 0.0, 0.4139], ["N", 0.6667, 0.3333, 0.4139], ["N", 0.8333, 0.6667, 0.4139], ["N", 0.8333, 0.1667, 0.4139], ["Ga", 0.0, 0.5, 0.3727], ["Ga", 0.1667, 0.8333, 0.3727], ["Ga", 0.0, 0.0, 0.3727], ["Ga", 0.1667, 0.3333, 0.3727], ["Ga", 0.3333, 0.6667, 0.3727], ["Ga", 0.3333, 0.1667, 0.3727], ["Ga", 0.5, 0.5, 0.3727], ["Ga", 0.6667, 0.8333, 0.3727], ["Ga", 0.5, 0.0, 0.3727], ["Ga", 0.6667, 0.3333, 0.3727], ["Ga", 0.8333, 0.6667, 0.3727], ["Ga", 0.8333, 0.1667, 0.3727], ["N", 0.1667, 0.6667, 0.3592], ["N", 0.3333, 1.0, 0.3592], ["N", 0.1667, 0.1667, 0.3592], ["N", 0.3333, 0.5, 0.3592], ["N", 0.5, 0.8333, 0.3592], ["N", 0.5, 0.3333, 0.3592], ["N", 0.6667, 0.6667, 0.3592], ["N", 0.8333, 1.0, 0.3592], ["N", 0.6667, 0.1667, 0.3592], ["N", 0.8333, 0.5, 0.3592], ["N", 0.0, 0.8333, 0.3592], ["N", 1.0, 0.3333, 0.3592], ["H", 0.3333, 1.0, 0.3376], ["H", 0.1667, 0.1667, 0.3376], ["H", 0.3333, 0.5, 0.3376], ["H", 0.5, 0.8333, 0.3376], ["H", 0.6667, 0.6667, 0.3376], ["H", 0.6667, 0.1667, 0.3376], ["H", 0.8333, 0.5, 0.3376], ["H", 0.0, 0.8333, 0.3376], ["H", 1.0, 0.3333, 0.3376], ["Ga", 0.0044, 0.5018, 0.0009], ["Ga", 0.1663, 0.8338, 0.0017], ["Ga", 0.0043, 0.0044, 0.9992], ["Ga", 0.1669, 0.3316, 0.001], ["Ga", 0.3348, 0.6733, 0.0018], ["Ga", 0.3346, 0.1632, 0.003], ["Ga", 0.5007, 0.5, 0.0015], ["Ga", 0.6653, 0.8229, 0.9978], ["Ga", 0.5027, 0.9973, 0.9994], ["Ga", 0.6631, 0.3342, 0.9977], ["Ga", 0.8387, 0.6749, 0.0025], ["Ga", 0.8313, 0.1623, 0.997], ["N", 0.1656, 0.6674, 0.0161], ["N", 0.3369, 0.995, 0.0142], ["N", 0.1696, 0.1684, 0.0149], ["N", 0.3316, 0.5018, 0.0133], ["N", 0.5073, 0.8338, 0.014], ["N", 0.5009, 0.3339, 0.014], ["N", 0.6677, 0.6642, 0.015], ["N", 0.8313, 0.9962, 0.0113], ["N", 0.6682, 0.1688, 0.0115], ["N", 0.8347, 0.5014, 0.0117], ["N", 0.0067, 0.8418, 0.0149], ["N", 0.9962, 0.3293, 0.0123], ["Ga", 0.1666, 0.667, 0.0559], ["Ga", 0.334, 0.9984, 0.0551], ["Ga", 0.1666, 0.1666, 0.0553], ["Ga", 0.3329, 0.5003, 0.0547], ["Ga", 0.5017, 0.8337, 0.0547], ["Ga", 0.5009, 0.3339, 0.0549], ["Ga", 0.6665, 0.6671, 0.0553], ["Ga", 0.8325, 0.999, 0.0535], ["Ga", 0.6671, 0.1671, 0.0536], ["Ga", 0.8332, 0.4998, 0.0541], ["Ga", 0.0016, 0.8354, 0.0554], ["Ga", 0.9988, 0.3321, 0.0542], ["N", 0.0, 0.5, 0.0683], ["N", 0.1667, 0.8333, 0.0683], ["N", 0.0, 0.0, 0.0683], ["N", 0.1667, 0.3333, 0.0683], ["N", 0.3333, 0.6667, 0.0683], ["N", 0.3333, 0.1667, 0.0683], ["N", 0.5, 0.5, 0.0683], ["N", 0.6667, 0.8333, 0.0683], ["N", 0.5, 0.0, 0.0683], ["N", 0.6667, 0.3333, 0.0683], ["N", 0.8333, 0.6667, 0.0683], ["N", 0.8333, 0.1667, 0.0683], ["Ga", 0.0, 0.5, 0.1096], ["Ga", 0.1667, 0.8333, 0.1096], ["Ga", 0.0, 0.0, 0.1096], ["Ga", 0.1667, 0.3333, 0.1096], ["Ga", 0.3333, 0.6667, 0.1096], ["Ga", 0.3333, 0.1667, 0.1096], ["Ga", 0.5, 0.5, 0.1096], ["Ga", 0.6667, 0.8333, 0.1096], ["Ga", 0.5, 0.0, 0.1096], ["Ga", 0.6667, 0.3333, 0.1096], ["Ga", 0.8333, 0.6667, 0.1096], ["Ga", 0.8333, 0.1667, 0.1096], ["N", 0.1667, 0.6667, 0.1231], ["N", 0.3333, 1.0, 0.1231], ["N", 0.1667, 0.1667, 0.1231], ["N", 0.3333, 0.5, 0.1231], ["N", 0.5, 0.8333, 0.1231], ["N", 0.5, 0.3333, 0.1231], ["N", 0.6667, 0.6667, 0.1231], ["N", 0.8333, 1.0, 0.1231], ["N", 0.6667, 0.1667, 0.1231], ["N", 0.8333, 0.5, 0.1231], ["N", 0.0, 0.8333, 0.1231], ["N", 1.0, 0.3333, 0.1231], ["Ga", 0.1667, 0.6667, 0.1643], ["Ga", 0.3333, 1.0, 0.1643], ["Ga", 0.1667, 0.1667, 0.1643], ["Ga", 0.3333, 0.5, 0.1643], ["Ga", 0.5, 0.8333, 0.1643], ["Ga", 0.5, 0.3333, 0.1643], ["Ga", 0.6667, 0.6667, 0.1643], ["Ga", 0.8333, 1.0, 0.1643], ["Ga", 0.6667, 0.1667, 0.1643], ["Ga", 0.8333, 0.5, 0.1643], ["Ga", 0.0, 0.8333, 0.1643], ["Ga", 1.0, 0.3333, 0.1643], ["N", 0.0, 0.5, 0.1778], ["N", 0.1667, 0.8333, 0.1778], ["N", 0.0, 0.0, 0.1778], ["N", 0.1667, 0.3333, 0.1778], ["N", 0.3333, 0.6667, 0.1778], ["N", 0.3333, 0.1667, 0.1778], ["N", 0.5, 0.5, 0.1778], ["N", 0.6667, 0.8333, 0.1778], ["N", 0.5, 0.0, 0.1778], ["N", 0.6667, 0.3333, 0.1778], ["N", 0.8333, 0.6667, 0.1778], ["N", 0.8333, 0.1667, 0.1778], ["Ga", 0.0, 0.5, 0.2191], ["Ga", 0.1667, 0.8333, 0.2191], ["Ga", 0.0, 0.0, 0.2191], ["Ga", 0.1667, 0.3333, 0.2191], ["Ga", 0.3333, 0.6667, 0.2191], ["Ga", 0.3333, 0.1667, 0.2191], ["Ga", 0.5, 0.5, 0.2191], ["Ga", 0.6667, 0.8333, 0.2191], ["Ga", 0.5, 0.0, 0.2191], ["Ga", 0.6667, 0.3333, 0.2191], ["Ga", 0.8333, 0.6667, 0.2191], ["Ga", 0.8333, 0.1667, 0.2191], ["N", 0.1667, 0.6667, 0.2326], ["N", 0.3333, 1.0, 0.2326], ["N", 0.1667, 0.1667, 0.2326], ["N", 0.3333, 0.5, 0.2326], ["N", 0.5, 0.8333, 0.2326], ["N", 0.5, 0.3333, 0.2326], ["N", 0.6667, 0.6667, 0.2326], ["N", 0.8333, 1.0, 0.2326], ["N", 0.6667, 0.1667, 0.2326], ["N", 0.8333, 0.5, 0.2326], ["N", 0.0, 0.8333, 0.2326], ["N", 1.0, 0.3333, 0.2326], ["H", 0.3333, 1.0, 0.2541], ["H", 0.1667, 0.1667, 0.2541], ["H", 0.3333, 0.5, 0.2541], ["H", 0.5, 0.8333, 0.2541], ["H", 0.6667, 0.6667, 0.2541], ["H", 0.6667, 0.1667, 0.2541], ["H", 0.8333, 0.5, 0.2541], ["H", 0.0, 0.8333, 0.2541], ["H", 1.0, 0.3333, 0.2541], ["N", 0.2128, 0.6296, 0.6674], ["Mg", 0.6246, 0.5896, 0.7019], ["O", 0.3434, 0.1307, 0.9662], ["O", 0.6362, 0.6492, 0.8637], ["Mg", 0.9661, 0.1987, 0.6662], ["B", 0.5973, 0.3785, 0.8347], ["B", 0.3827, 0.6761, 0.9155], ["O", 0.7783, 0.0257, 0.7504], ["O", 0.9901, 0.5914, 0.7662], ["B", 0.8391, 0.8274, 0.8089], ["O", 0.3047, 0.3056, 0.6554], ["O", 0.0117, 0.9248, 0.9058], ["O", 0.7896, 0.6317, 0.7281], ["B", 0.8017, 0.204, 0.8853], ["O", 0.8435, 0.1391, 0.6311], ["O", 0.1481, 0.3392, 0.7509], ["B", 0.2137, 0.4258, 0.7731], ["O", 0.0574, 0.6752, 0.9052], ["B", 0.8963, 0.9185, 0.9023], ["O", 0.1665, 0.5206, 0.7796], ["Mg", 0.4528, 0.0292, 0.7003], ["O", 0.8112, 0.1334, 0.9575], ["O", 0.4593, 0.8243, 0.9217], ["Mg", 0.1257, 0.9019, 0.8004], ["N", 0.3185, 0.7217, 0.9637], ["Mg", 0.6717, 0.9526, 0.9321], ["O", 0.4515, 0.6066, 0.9241], ["B", 0.1857, 0.9203, 0.7348], ["B", 0.7276, 0.0157, 0.6419], ["B", 0.864, 0.5859, 0.7135], ["B", 0.1635, 0.6572, 0.6405], ["O", 0.0895, 0.0932, 0.6613], ["B", 0.3952, 0.9317, 0.7581], ["O", 0.4701, 0.0266, 0.8795], ["O", 0.9853, 0.6804, 0.7001], ["B", 0.0172, 0.0677, 0.8272], ["B", 0.1493, 0.6294, 0.893], ["O", 0.2616, 0.2235, 0.7291], ["O", 0.1334, 0.7829, 0.9624], ["O", 0.4958, 0.3512, 0.7104], ["N", 0.4746, 0.0382, 0.6313], ["O", 0.708, 0.3583, 0.8273], ["O", 0.6582, 0.3485, 0.9595], ["O", 0.9384, 0.928, 0.6275], ["O", 0.0755, 0.5421, 0.9636], ["B", 0.5308, 0.3133, 0.685], ["O", 0.0412, 0.5547, 0.6294], ["O", 0.6727, 0.4046, 0.9101], ["O", 0.5124, 0.5791, 0.6284], ["B", 0.9897, 0.6267, 0.8773], ["O", 0.0212, 0.1013, 0.7405], ["Mg", 0.902, 0.723, 0.7633], ["O", 0.7758, 0.7018, 0.9227], ["B", 0.6049, 0.3358, 0.9336], ["N", 0.4916, 0.1823, 0.6742], ["O", 0.6999, 0.0188, 0.6698], ["O", 0.1486, 0.9205, 0.7069], ["B", 0.4265, 0.8421, 0.9495], ["O", 0.4936, 0.2884, 0.8523], ["B", 0.224, 0.1653, 0.6485], ["Mg", 0.7171, 0.8549, 0.856], ["O", 0.0312, 0.4655, 0.6998], ["Mg", 0.7146, 0.5768, 0.8913], ["B", 0.315, 0.7455, 0.683], ["B", 0.8488, 0.2146, 0.9333], ["N", 0.6499, 0.772, 0.957], ["O", 0.7172, 0.0071, 0.7993], ["B", 0.3675, 0.9081, 0.6425], ["O", 0.0442, 0.0537, 0.9616], ["B", 0.7732, 0.9698, 0.7783], ["B", 0.5265, 0.982, 0.8631], ["O", 0.8254, 0.2595, 0.6852], ["O", 0.6948, 0.7388, 0.8184], ["B", 0.387, 0.9706, 0.8074], ["B", 0.3897, 0.3595, 0.7815], ["B", 0.6317, 0.6288, 0.6441], ["N", 0.6032, 0.9486, 0.846], ["Mg", 0.5464, 0.2293, 0.8866], ["O", 0.5295, 0.0444, 0.8081], ["O", 0.6506, 0.9001, 0.6267], ["O", 0.2552, 0.102, 0.6283], ["B", 0.7783, 0.3121, 0.8422], ["B", 0.0735, 0.5522, 0.7723], ["B", 0.1348, 0.4943, 0.6813], ["B", 0.4728, 0.7148, 0.715], ["O", 0.7433, 0.1442, 0.9112], ["O", 0.4649, 0.2295, 0.9246], ["B", 0.5287, 0.6295, 0.9484], ["B", 0.6455, 0.6237, 0.836], ["O", 0.0896, 0.5961, 0.8661], ["B", 0.042, 0.8167, 0.6919], ["B", 0.9398, 0.2297, 0.8448], ["Mg", 0.9975, 0.7763, 0.9325], ["B", 0.1477, 0.2228, 0.7401], ["O", 0.9246, 0.7701, 0.8037], ["O", 0.83, 0.8888, 0.7807], ["O", 0.5188, 0.9674, 0.9609], ["O", 0.3109, 0.4245, 0.7895], ["O", 0.676, 0.6995, 0.6671], ["B", 0.3455, 0.1835, 0.9408], ["Mg", 0.1458, 0.4473, 0.9359], ["B", 0.8873, 0.3865, 0.6987], ["O", 0.4532, 0.4022, 0.7551], ["B", 0.6674, 0.4353, 0.644], ["O", 0.7251, 0.5683, 0.6304], ["B", 0.0078, 0.9509, 0.6515], ["O", 0.6246, 0.4387, 0.6713], ["Mg", 0.324, 0.1658, 0.8298], ["O", 0.2993, 0.9755, 0.8257], ["O", 0.3626, 0.7449, 0.7095], ["B", 0.4022, 0.3267, 0.7315], ["O", 0.5194, 0.9411, 0.7552], ["O", 0.6081, 0.498, 0.8242], ["O", 0.3985, 0.2645, 0.7961], ["O", 0.598, 0.8294, 0.7239], ["O", 0.8737, 0.0978, 0.7048], ["N", 0.2531, 0.7935, 0.6269], ["O", 0.3332, 0.9663, 0.7361], ["O", 0.1591, 0.3076, 0.9617], ["O", 0.7854, 0.9252, 0.8974], ["B", 0.1408, 0.1801, 0.9516], ["B", 0.2231, 0.3655, 0.6521], ["B", 0.7608, 0.7396, 0.9488], ["O", 0.0258, 0.1958, 0.8315], ["O", 0.3726, 0.8795, 0.6714], ["O", 0.4559, 0.5902, 0.7114], ["O", 0.6407, 0.0668, 0.7145], ["O", 0.4996, 0.5138, 0.9632], ["N", 0.2472, 0.6041, 0.9057], ["B", 0.8934, 0.0747, 0.7319], ["O", 0.8723, 0.6107, 0.8687], ["O", 0.8154, 0.4432, 0.7106], ["B", 0.5361, 0.174, 0.646], ["O", 0.1013, 0.8823, 0.7567], ["O", 0.9594, 0.328, 0.9252], ["B", 0.1741, 0.6824, 0.9613], ["O", 0.2356, 0.1948, 0.9305], ["O", 0.8641, 0.7524, 0.9669], ["B", 0.7491, 0.1073, 0.6936], ["O", 0.0002, 0.8435, 0.6668], ["O", 0.8922, 0.9452, 0.8316], ["O", 0.9042, 0.1902, 0.8726], ["O", 0.1598, 0.3639, 0.6281], ["B", 0.6144, 0.9555, 0.7338], ["O", 0.3228, 0.8905, 0.7831], ["O", 0.1295, 0.0669, 0.8176], ["O", 0.8844, 0.2991, 0.8307], ["N", 0.6342, 0.307, 0.6314], ["O", 0.1588, 0.3842, 0.6761], ["B", 0.6164, 0.997, 0.8173], ["O", 0.738, 0.2646, 0.8702]]}, "definitions": "The barrier for holes is the channel's valence edge less the insulator's, and that for electrons is the insulator's conduction edge less the channel's. By our own rule, the glass's valence edge passes over one filled level for every 20 anions, which in oxides usually puts it 0.2 to 0.7 eV under the highest, and with nitrogen can put it further. Its conduction edge passes over up to as many empty levels that are spread over fewer than ten atoms.", "run_times": ["r²SCAN and HSE06 on the channel's crystal (4 atoms): 11 s on 16 vCPUs (Intel Xeon).", "melt, quench and vibrations of the glass with PET-MAD, 6 runs (140 atoms): 2,508 to 3,139 s each on 4 vCPUs (AMD EPYC).", "r²SCAN relaxation of the glass in the DFT code, 6 runs (140 atoms): 161 to 711 s each on 16 vCPUs (AMD EPYC, Intel Xeon).", "levels of the glass in the DFT code, once with HSE06 and twice with dielectric-dependent PBE0, 6 runs (140 atoms): 285 to 620 s each on 16 vCPUs (AMD EPYC, Intel Xeon).", "melt and quench of the insulator on the channel with PET-MAD, 10 runs (319 atoms): 1,240 to 3,210 s each on 16 vCPUs (AMD EPYC, Intel Xeon).", "r²SCAN relaxation of the stack in the DFT code, 10 runs (409 atoms): 488 to 840 s each on 16 vCPUs (AMD EPYC)."]}